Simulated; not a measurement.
{"formula": "Ag5ZnSb", "space_group": "P4/mmm", "property": "orbital make-up of the electronic states", "method": {"name": "r²SCAN, with Löwdin's projections of the states", "program": "our DFT code", "known_error": "In our tests on 61 crystals, our DFT code and VASP agreed within 0.05 eV on a centre and 1 point on a share nine times in ten, but another choice of orbitals often changes a share by 10 to 60% of itself, and typically moves a centre by 0.1 eV, or by 0.3 for an early metal's d and 0.7 for a metal's p."}, "notes": ["Our DFT code projects the states on free atoms' orbitals, made orthogonal by Löwdin's method, and our own script averages over energy, so counts and shares are approximate.", "A shell's centre is the mean energy of the middle 80% of its filled states, over all its element's atoms, and its marks are the means around their 10% and 90% points. Its count includes its share of the bonds, so a formally empty shell has one too.", "In our tests against measurement (in arXiv:1505.05245 and arXiv:2007.11150), r²SCAN put the d states of Zn and Cd 1.6 to 3.2 eV too high.", "Energies are from the Fermi level, and states are counted down to −12 eV, or −17 for Zn 3d, Sb 5s and Sb 5p. A shell may have gaps between its marks, so its centre is a mean and needn't be a level. Weight in a distant band can pull a mark far out, and the centre too.", "Densities of states are of both spins, and are converged to about 5%, except beside narrow peaks and in dips. Those at the Fermi level are averaged over about 0.1 eV, so beside a steep edge they take in its tail.", "These states are calculated without spin–orbit coupling, which would split Sb 5p."], "caution": "Some of these results are doubtful; see the notes after them.", "values": {"filled_shells": {"Ag 4d": {"electrons_per_atom": 9.9, "centre_eV": -4.96, "lower_mark_eV": -6.2, "upper_mark_eV": -3.8}, "Zn 3d": {"electrons_per_atom": 10.0, "centre_eV": -7.63, "lower_mark_eV": -7.7, "upper_mark_eV": -7.0}, "Sb 5s": {"electrons_per_atom": 1.8, "centre_eV": -9.3, "lower_mark_eV": -10.6, "upper_mark_eV": -2.7}, "Sb 5p": {"electrons_per_atom": 3.8, "centre_eV": -2.95, "lower_mark_eV": -6.1, "upper_mark_eV": -0.4}}, "states_at_the_fermi_level_per_eV_per_atom": 0.36, "mean_states_per_eV_per_atom_in_ranges_from_the_fermi_level": {"−1.5 to 0 eV": 0.34, "−0.3 to 0 eV": 0.39, "0 to 0.3 eV": 0.36, "0 to 1.5 eV": 0.29}, "shares_at_the_fermi_level_percent": {"Sb 5p": 35, "Ag 4d": 12, "Sb 5s": 2, "the rest": 52}, "states_at_the_fermi_level_per_eV_per_atom_of_its_element": {"Ag 4d": 0.058, "Zn 3d": 0.003, "Sb 5s": 0.04, "Sb 5p": 0.88}}, "structure": {"cell": {"a": 4.062, "c": 8.164}, "sites": [["Ag", "1a", 0, 0, 0], ["Ag", "4i", 0, 0.5, 0.2453], ["Zn", "1c", 0.5, 0.5, 0], ["Sb", "1b", 0, 0, 0.5]], "relaxed_in": "r²SCAN", "starting_structure": "a calculated one from the Alexandria database"}, "ground_state": {"method": "r²SCAN", "program": "our DFT code", "energy_above_hull_meV_per_atom": 118, "magnetic_order": "none"}, "notes_on_the_results": {"notes": ["Within 1.5 eV of the Fermi level the density of states, per eV and atom and averaged over about 0.1 eV, is highest (0.40) at −0.20 eV. Within 1.5 eV of the Fermi level it is lowest (0.23) at the upper end of that range.", "The rest of the states lies in shells that aren't named, such as most elements' outer s, or in no orbital, as between the atoms. At the Fermi level it is so large that the named shells are a poor description. Most metals' empty p shells aren't projected on, so their neighbours' counts and shares take in part of that weight."]}, "run_times": {"this_property": ["Our DFT code, r²SCAN single point with density of states (7 atoms, 405 k-points, 2,048-point k-mesh for the density of states): 34 s on 4 vCPUs (AMD EPYC)."]}}